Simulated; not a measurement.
{"formula": "C15H18N2O", "space_group": "P1", "property": "spin–orbit splittings at the band edges", "method": {"name": "r²SCAN with spin–orbit coupling", "program": "dft", "known_error": "In our tests on 11 semiconductors with no atom heavier than tellurium, r²SCAN's split-off energies were typically 5% under the measured ones (in Carrier and Wei, arXiv:cond-mat/0403409), while its gaps are usually too narrow, and its spin splittings have had only one test against measurement (Sakano et al., arXiv:1205.3005)."}, "notes": ["The bands, and so the gap, were made self-consistent with spin–orbit coupling, with no atom moved.", "Coordinates of k are in the reciprocal axes of the conventional cell.", "The remaining notes are on the crystal's structure and ground state.", "In a crystal of molecules, the gap in r²SCAN+rVV10 was typically 35 to 45% narrower than by G₀W₀ in our tests."], "values": {"r²SCAN_gap_without_the_coupling_eV": 3.8, "r²SCAN_gap_with_the_coupling_eV": 3.8, "valence_top_at": "near k = (0.5, 0.21, 0.25)", "conduction_bottom_at": "zone-boundary point k = (0, 0, 0.5)", "valence_spin_splitting_meV": 0, "valence_spin_splitting_coefficient_α_eV_Å": "under 0.05", "conduction_spin_splitting_meV": 0, "conduction_spin_splitting_coefficient_α_eV_Å": "under 0.05"}, "structure": {"cell": {"a": 5.086, "b": 8.707, "c": 14.269, "alpha": 82.56, "beta": 85.84, "gamma": 89.27}, "sites": [["C", "1a", 0, 0, 0], ["C", "1a", 0.0366, 0.6346, 0.5004], ["C", "1a", 0.0578, 0.1956, 0.5213], ["C", "1a", 0.0598, 0.9438, 0.8386], ["C", "1a", 0.1632, 0.846, 0.5614], ["C", "1a", 0.1806, 0.3284, 0.7016], ["C", "1a", 0.2388, 0.7456, 0.4969], ["C", "1a", 0.2236, 0.0928, 0.9853], ["C", "1a", 0.2819, 0.0383, 0.8229], ["C", "1a", 0.3097, 0.9765, 0.5892], ["C", "1a", 0.3188, 0.1977, 0.658], ["C", "1a", 0.3216, 0.4824, 0.1098], ["C", "1a", 0.3629, 0.1118, 0.897], ["C", "1a", 0.3869, 0.6057, 0.9417], ["C", "1a", 0.4326, 0.0676, 0.7277], ["C", "1a", 0.4294, 0.5789, 0.1821], ["C", "1a", 0.4544, 0.3248, 0.2445], ["C", "1a", 0.4717, 0.4979, 0.0143], ["C", "1a", 0.5254, 0.6269, 0.8533], ["C", "1a", 0.5608, 0.7299, 0.1412], ["C", "1a", 0.5593, 0.0572, 0.3362], ["C", "1a", 0.6138, 0.1841, 0.2692], ["C", "1a", 0.6927, 0.5086, 0.318], ["C", "1a", 0.6963, 0.4098, -0.0031], ["C", "1a", 0.7521, 0.5403, 0.8371], ["C", "1a", 0.7788, 0.9557, 0.3335], ["C", "1a", 0.8363, 0.4313, 0.9089], ["C", "1a", 0.842, 0.6714, 0.5665], ["C", "1a", 0.9194, 0.9251, 0.9266], ["C", "1a", 0.9602, 0.024, 0.2646], ["H", "1a", 0.003, 0.2861, 0.7442], ["H", "1a", 0.1545, 0.9875, 0.241], ["H", "1a", 0.1265, 0.4206, 0.6471], ["H", "1a", 0.1143, 0.5126, 0.1006], ["H", "1a", 0.2238, 0.2497, 0.475], ["H", "1a", 0.2098, 0.6731, 0.954], ["H", "1a", 0.3095, 0.3783, 0.7477], ["H", "1a", 0.2908, 0.1506, 0.0421], ["H", "1a", 0.2617, 0.6027, 0.2324], ["H", "1a", 0.2935, 0.3288, 0.3012], ["H", "1a", 0.4211, 0.752, 0.4531], ["H", "1a", 0.3777, 0.0389, 0.3799], ["H", "1a", 0.471, 0.0093, 0.5341], ["H", "1a", 0.4845, 0.2453, 0.6084], ["H", "1a", 0.428, 0.8018, 0.097], ["H", "1a", 0.4558, 0.7108, 0.7975], ["H", "1a", 0.5376, 0.1839, 0.886], ["H", "1a", 0.5253, 0.5275, 0.3692], ["H", "1a", 0.638, 0.094, 0.7378], ["H", "1a", 0.6138, 0.7956, 0.1973], ["H", "1a", 0.6535, 0.619, 0.5895], ["H", "1a", 0.7387, 0.7082, 0.0973], ["H", "1a", 0.7581, 0.3216, 0.0517], ["H", "1a", 0.8089, 0.6144, 0.3041], ["H", "1a", 0.8153, 0.4155, 0.3506], ["H", "1a", 0.7468, 0.8514, 0.9376], ["H", "1a", 0.8059, 0.8472, 0.3778], ["H", "1a", 0.8623, 0.5574, 0.7686], ["H", "1a", 0.8004, 0.8592, 0.6452], ["H", "1a", 0.8895, 0.9857, 0.0685], ["H", "1a", 0.9681, 0.242, 0.1831], ["H", "1a", 0.9542, 0.1188, 0.4817], ["H", "1a", 0.9224, 0.2869, 0.5398], ["H", "1a", 1.0112, 0.3623, 0.8969], ["H", "1a", 1.0002, 0.8822, 0.7824], ["H", "1a", 1.0342, 0.5387, 0.4597], ["O", "1a", 0.3345, 0.3251, 0.156], ["O", "1a", 0.4291, 0.9336, 0.6779], ["N", "1a", 0.1466, 0.109, 0.6073], ["N", "1a", 0.6071, 0.4666, 0.2301], ["N", "1a", 0.8584, 0.1614, 0.2261], ["N", "1a", 0.9209, 0.799, 0.603]], "relaxed_in": "r²SCAN+rVV10", "starting_structure": "a measured one from the Crystallography Open Database"}, "ground_state": {"method": "r²SCAN+rVV10", "program": "dft", "energy_above_hull_meV_per_atom": 172, "magnetic_order": "none"}, "notes_on_the_results": {"notes": ["Without the coupling, neither edge is a threefold level that lies clear of the other bands, so no split-off energy is given.", "Spins at the valence edge: the band's two branches lie within 1 meV of each other. Near the zone-boundary point k = (0.5, 0, 0) they have no splitting that is linear in k, or one with a coefficient under 0.05 eV Å.", "Spins at the conduction edge: the band's two branches lie within 1 meV of each other. Near the zone-boundary point k = (0, 0, 0.5) they have no splitting that is linear in k, or one with a coefficient under 0.05 eV Å.", "The remaining notes are on the crystal's structure and ground state.", "Its volume ends 7% smaller than in the measured structure from which it began. The calculation leaves out thermal and zero-point expansion."]}, "run_times": {"this_property": ["r²SCAN single point, 2 runs (72 atoms): 24 s (20 k-points) and 39 s (60 k-points) on 16 vCPUs (Intel Xeon).", "r²SCAN single point with band energies, 2 runs (72 atoms, 20 k-points): 39 s (bands at 44 k-points) and 92 s (bands at 81 k-points) on 16 vCPUs (Intel Xeon).", "r²SCAN+SOC single point with band energies (72 atoms, 20 k-points, with a search for the band edges over many further k-points): 2.1 min on 16 vCPUs (AMD EPYC).", "Together these used 85 vCPU-minutes."]}}